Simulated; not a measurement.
{"formula": "MgF2·2H2O", "space_group": "C2/m", "property": "electric field gradients and quadrupole couplings", "method": {"name": "r²SCAN+rVV10", "program": "dft", "known_error": "In our tests on 74 crystals, 83 quadrupole couplings of various elements lay typically 10% from the measured ones, and within 25% four times in five, though small ones can be far off."}, "notes": ["The gradients are for atoms at rest. Vzz is the tensor's principal value of largest size. A coupling is the size of eQVzz/h, for the isotope's tabulated quadrupole moment Q (Stone, IAEA, INDC(NDS)-0833, 2021).", "Our tests had no ²H. Where water or a CH₃, NH₃ or NH₄ group turns, a measured coupling is an average, and can be far smaller.", "The remaining notes are on the crystal's structure and ground state.", "The gap in r²SCAN+rVV10 is typically 20 to 30% too narrow, by our tests."], "caution": "Some of these results are doubtful; see the notes after them.", "values": {"sites": {"Mg": {"Vzz_1e21_V_per_m2": 0.97, "asymmetry": 0.23, "Vzz_axis": "along a", "isotope": "25Mg", "quadrupole_coupling_size_MHz": 4.66, "highest_NQR_line_MHz": 1.38}, "O": {"Vzz_1e21_V_per_m2": -14.8, "asymmetry": 0.7, "isotope": "17O", "quadrupole_coupling_size_MHz": 9.17, "highest_NQR_line_MHz": 2.55}, "H": {"Vzz_1e21_V_per_m2": 3.58, "asymmetry": 0.14, "isotope": "2H", "quadrupole_coupling_size_MHz": 0.247, "highest_NQR_line_MHz": 0.194}, "F": {"Vzz_1e21_V_per_m2": -2.08, "asymmetry": 0.83}}}, "structure": {"cell": {"a": 6.287, "b": 7.692, "c": 3.034, "beta": 101.51}, "sites": [["Mg", "2a", 0, 0, 0], ["O", "4g", 0, 0.265, 0], ["H", "8j", 0.1046, 0.3404, 0.1908], ["F", "4i", 0.2129, 0, 0.5782]], "relaxed_in": "r²SCAN+rVV10", "starting_structure": "a calculated one, made by putting other elements into a structure from the Materials Project or the Crystallography Open Database and relaxing it with the learned potential PET-OMat"}, "ground_state": {"method": "r²SCAN+rVV10", "program": "dft", "energy_above_hull_meV_per_atom": 13, "magnetic_order": "none"}, "notes_on_the_results": {"notes": ["Where the asymmetry is near 1, Vzz's sign and axis say little."]}, "run_times": {"this_property": ["r²SCAN+rVV10 single point with electric field gradients (9 atoms, 588 k-points): 6 s on 4 vCPUs (AMD EPYC)."]}}